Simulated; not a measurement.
{"formula": "NiCO3", "space_group": "R-3c", "property": "a first look at the mean thermal expansion and, from orthorhombic up, each axis's", "method": {"name": "quasi-harmonic phonons in a learned potential, starting from the crystal as relaxed in r²SCAN+U (U = 2.4 eV on Ni)", "program": "the learned potential PET-OMat", "settings": {"potential": "PET-OMat"}, "run_in": "PET-OMat", "by_quantity": ["bulk modulus: PET-OMat, Reuss's bound at 300 K, on a structure that the potential relaxed and DFT didn't", "Grüneisen parameter: PET-OMat, quasi-harmonic to first order, on a structure that the potential relaxed and DFT didn't, at 300 K", "heat capacity: PET-OMat, quasi-harmonic to first order, at constant pressure, on a structure that the potential relaxed and DFT didn't, at 300 K", "linear thermal expansion: PET-OMat, quasi-harmonic to first order, on a structure that the potential relaxed and DFT didn't, at 300 K; a mean over directions"], "in_general": "The potential, not DFT, relaxes the crystal, whose phonons are calculated with it pulled and pushed. Grüneisen's relation gives the expansion, at the volume of 0 K. A potential's phonons can change erratically with strain. Which axis expands most is often wrong. The potential gives the forces and stresses. Our own scripts relax the crystal and take its compliance and force constants by finite differences, phonopy interpolates those, and the scripts sum over the modes.", "caveats": ["The phonons are on a dense mesh, with the crystal pulled and pushed a little. The axes are those of its cell in R-3c, with a = 4.65 and c = 14.94 Å. The values along them are very unsure: the length of our pulls alone can part two equivalent directions by 10 × 10⁻⁶/K, as it did when hcp Zr was treated as orthorhombic. It leaves out electrons, spins, defects, melting and other changes of phase, and any anharmonicity beyond the modes' shift with strain.", "This first-order formula was chosen here over the full quasi-harmonic one because it matched measured expansions better, and this crystal may have been among those compared."]}, "structure": {"cell": {"a": 4.608, "c": 14.694}, "sites": [["Ni", "6b", 0, 0, 0], ["C", "6a", 0, 0, 0.25], ["O", "18e", 0.2787, 0, 0.25]], "relaxed_in": "r²SCAN+U (U = 2.4 eV on Ni)", "starting_structure": "a measured one from the Crystallography Open Database"}, "values": {"mean_linear_thermal_expansion_at_300_K_by_a_learned_potential_in_10⁻⁶/K": 13.3, "mean_linear_thermal_expansion_from_300_to_1000_K_by_a_learned_potential_in_10⁻⁶/K": null, "mean_Grüneisen_parameter_at_300_K_by_a_learned_potential": 1.64, "thermal_pressure_coefficient_at_300_K_by_a_learned_potential_in_MPa/K": 4.49, "Reuss_bulk_modulus_at_300_K_by_a_learned_potential_in_GPa": "108.4 (and 120.4 at 0 K without vibrations)", "heat_capacity_at_constant_pressure_at_300_K_by_a_learned_potential_in_J/(K·mol_of_atoms)": 15.9, "thermal_expansion_along_a_at_300_K_by_a_learned_potential_in_10⁻⁶/K": 1.1, "thermal_expansion_along_b_at_300_K_by_a_learned_potential_in_10⁻⁶/K": 1.1, "thermal_expansion_along_c_at_300_K_by_a_learned_potential_in_10⁻⁶/K": 37.6}, "notes_on_the_results": {"notes": ["Thermal expansion, quasi-harmonic to first order, in the learned potential PET-OMat, which learned PBE. The potential itself relaxed the crystal, to 9.34 Å³ per atom, and every value here is for that structure, which DFT didn't relax. The phonons are on a dense mesh, with the crystal pulled and pushed a little. The axes are those of its cell in R-3c, with a = 4.65 and c = 14.94 Å. The values along them are very unsure: the length of our pulls alone can part two equivalent directions by 10 × 10⁻⁶/K, as it did when hcp Zr was treated as orthorhombic. It leaves out electrons, spins, defects, melting and other changes of phase, and any anharmonicity beyond the modes' shift with strain. PET-OMat learned the oxides and fluorides of Ni with a Hubbard U. PET-OMat takes no spins as input, and learned mostly from parallel ones.", "At 300 K the mean linear coefficient is 13.3 × 10⁻⁶/K: 1.1 across c and 37.6 along c. The mean coefficient is 5.6 at 100 K, 11.1 at 200 K, 14.3 at 400 K and 14.9 at 500 K. By 700 K its length along an axis has changed by over 1.7%, beyond which this first-order theory isn't trusted. At face value, and if the crystal stays solid, it gives an average of 15.2 from 300 to 1000 K, which isn't counted as a result. The modes and the stiffness are kept as at 0 K, so a real crystal's coefficient usually rises further when hot.", "At 300 K the coefficient is the mean Grüneisen parameter, 1.64, times the heat capacity, 2.74 J/(K cm³), over three times the bulk modulus, 112.8 GPa by Reuss's bound, all at the volume that zero-point motion gives at 0 K. The first two multiply to the thermal pressure coefficient, by which the pressure rises at fixed volume: 4.49 MPa/K.", "The lowest third of the modes, at 189 cm⁻¹ on average and with 51% of their kinetic energy on Ni, have a Grüneisen parameter of 1.61, and add 6.5 × 10⁻⁶/K to the mean coefficient. For the middle third (392 cm⁻¹, 83% on O) those are 2.01 and 6.5, and for the highest (1090 cm⁻¹, 54% on O) 0.34 and 0.3.", "If the cell were held, the thermal pressure would grow by 2.69 across c and 6.10 along c, in MPa/K. The compliances that turn that into strain, at the volume of 0 K, are S₁₁ + S₁₂ = 3.44, S₁₃ = −1.34 and S₃₃ = 7.35 per TPa.", "Zero-point motion changes the static crystal's volume by +1.20%, and warming to 300 K by a further +0.69%. That takes the bulk modulus from the static crystal's 120.4 GPa to 108.4. The heat capacity at 300 K is 15.6 J/(K·mol of atoms) at constant volume, and 15.9 at constant pressure."]}, "run_times": {"this_calculation": ["The learned potential PET-OMat, relaxation (10 atoms): 10 s on 4 vCPUs (AMD EPYC).", "The learned potential PET-OMat, relaxation, and quasi-harmonic phonons in supercells (10-atom unit cell): 52 s on 4 vCPUs (AMD EPYC).", "Together these used 4.1 vCPU-minutes."]}}